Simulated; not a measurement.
{"formula": "TlIrO3", "space_group": "R-3", "property": "Mössbauer parameters", "of": {"nucleus": "193Ir"}, "method": {"name": "r²SCAN+rVV10", "program": "dft", "known_error": "These runs use the DFT code's usual PAW data, as the ground state did."}, "notes": ["The hyperfine field rests on the calculated magnetic order, leaves out its orbital and dipolar parts, which can be as large, and isn't given as a value. It has hardly been tested at this nucleus, and may be several times off.", "Spin–orbit coupling is left out, which can move the gradients at and beside Tl and Ir. In our tests it moved some heavy elements' by next to nothing, and Bi's in Bi₂Se₃ by over half.", "The gradients are those of the magnetic state, whose order, uneven filling of the orbitals or slight distortion can give a site a gradient or an asymmetry that the structure's symmetry forbids.", "The gradient at Ir depends on how its open d shell is filled, which spin–orbit coupling, left out here, can change. In our tests on four salts of Fe with nearly degenerate d orbitals, the splittings were mostly 1.6 to 3 times too large.", "The remaining notes are on the crystal's structure and ground state.", "The ground state's two gaps alone don't show whether spin–orbit coupling has inverted the bands.", "Without a U, r²SCAN+rVV10 can turn an insulating oxide or halide with moments into a metal.", "r²SCAN+rVV10 can give a metal moments that are too large, or that the real one lacks, and can choose the wrong order."], "caution": "The crystal's structure or ground state is in some doubt; see the notes after the results.", "values": {"sites": {"Ir": {"isomer_shift_mm_per_s": -0.25, "quadrupole_splitting_mm_per_s": -2.75, "Vzz_1e21_V_per_m2": -17.9, "asymmetry": 0, "Vzz_axis": "along c", "contact_hyperfine_field_T": null}}}, "structure": {"cell": {"a": 5.354, "c": 18.664}, "sites": [["Tl", "6c", 0, 0, 0.1268], ["Ir", "6c", 0, 0, 0.3337], ["O", "18f", 0.0004, 0.3964, 0.9426]], "relaxed_in": "r²SCAN+rVV10", "starting_structure": "a calculated one, made by putting other elements into a structure from the Materials Project or the Crystallography Open Database and relaxing it with the learned potential PET-OMat"}, "ground_state": {"method": "r²SCAN+rVV10", "program": "dft", "energy_above_hull_meV_per_atom": 127, "magnetic_order": "antiferromagnetic", "kind_of_order_is_decided_in_this_method": false}, "notes_on_the_results": {"notes": ["The parameters are for atoms at rest. Velocities are for the γ ray of 73 keV. The splitting has the sign of eQVzz, for the ground level's tabulated quadrupole moment Q of +751 mb (Stone, IAEA, INDC(NDS)-0833, 2021).", "At Ir the calculation gives a contact hyperfine field of size 22.3 T.", "By Löwdin's projections in the DFT code, Ir's d orbitals hold 6.86 electrons, and dxy + dx²−y² − (dxz + dyz)/2 − dz² is −0.26, with z along the axis of Vzz. These counts move charge from anions to cations, so they compare only between sites with like neighbours, and to about 0.03 electron. A positive imbalance makes Vzz more positive, but uneven p orbitals, which aren't counted, often outweigh it.", "The isomer shift is against Ir metal, from the density at the nucleus by a straight line that is fitted to the measured shifts of 7 sites. So few sites make the known error itself unsure, and five of them are complex ions, which we calculated in salts of our own choice.", "The remaining notes are on the crystal's structure and ground state.", "The magnetic order is undecided, since the lowest states are too close to rank with confidence.", "The moments vanish in a run with spin–orbit coupling, so the magnetic order that is given may exist only without it."]}, "run_times": {"this_property": ["r²SCAN+rVV10 single point with electric field gradients (10 atoms, 2,700 k-points, spin-polarised): 1.9 min on 16 vCPUs (Intel Xeon).", "r²SCAN+rVV10 single point with electric field gradients on a coarser k-mesh as a check (10 atoms, 1,568 k-points, spin-polarised): 2.1 min on 16 vCPUs (Intel Xeon).", "r²SCAN+rVV10 single point (10 atoms, 675 k-points, spin-polarised): 2.0 min on 16 vCPUs (AMD EPYC).", "Together these used 96 vCPU-minutes."]}}